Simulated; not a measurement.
{"formula": "SrZnIrO5", "space_group": "C2/c", "property": "effective masses", "method": {"name": "r²SCAN without spin–orbit coupling or phonons, as the bare bands' conductivity masses, averaged over each edge's carriers at 300 K", "program": "The DFT code and BoltzTraP2 26.3.1", "known_error": "We have no test on magnets or on bands as narrow as its holes', whose masses depend strongly on the functional, and whose real carriers often hop as small polarons."}, "notes": ["A carrier's mass is the harmonic mean over directions.", "The distance to the next band is the least at one k-point, among the states within 0.1 eV of the edge.", "Spin–orbit coupling on its heavy atoms can change the masses markedly.", "The moments are held in their order, which a real crystal may have lost at 300 K. Another order, even of nearly the same energy, can halve or double a heavy mass.", "The remaining notes are on the crystal's structure and ground state.", "With spin–orbit coupling a gap in r²SCAN is usually too narrow, so it needn't be nearer the real one than the gap without.", "The magnetic orders were compared without spin–orbit coupling, which is strong on Ir, and can change which is lowest.", "r²SCAN can choose the wrong magnetic order, or give one to a crystal that really has none."], "caution": "Some of these results are doubtful; see the notes after them.", "values": {"electron_mass_mₑ": 1.8, "electron_masses_by_direction_mₑ": {"at 2° from c": 0.78, "at 2° from the normal to the bc plane": 4.9, "along b": 5.2}, "electron_density_of_states_mass_mₑ": 2.3, "effective_density_of_conduction_states_at_300_K_per_cm3": 9e+19, "distance_to_the_next_conduction_band_of_its_spin_eV": 0.02, "hole_mass_mₑ": 3.7, "hole_masses_by_direction_mₑ": {"at 2° from [10−1]": 3.0, "at 4° from [101]": 3.3, "along b": 5.8}, "hole_density_of_states_mass_mₑ": 8.0, "effective_density_of_valence_states_at_300_K_per_cm3": 5.7e+20, "distance_to_the_next_valence_band_of_its_spin_eV": 0.0}, "structure": {"cell": {"a": 6.605, "b": 9.383, "c": 7.229, "beta": 111.18}, "sites": [["Sr", "4e", 0, 0.3392, 0.25], ["Zn", "4e", 0, 0.6876, 0.25], ["Ir", "4a", 0, 0, 0], ["O", "4e", 0, 0.069, 0.25], ["O", "8f", 0.1, 0.1883, 0.5923], ["O", "8f", 0.2021, 0.4419, 0.9364]], "relaxed_in": "r²SCAN", "starting_structure": "a calculated one from the Alexandria database"}, "ground_state": {"method": "r²SCAN", "program": "dft", "energy_above_hull_meV_per_atom": 29, "magnetic_order": "antiferromagnetic"}, "notes_on_the_results": {"notes": ["Two bands of one spin meet at the valence top.", "The gap of these bands, 0.44 eV, is well under HSE06's, 1.47, but HSE06 can overstate the gaps of such compounds, so either may be the nearer.", "The real crystal may be a metal, without these band edges.", "The magnetic cell is twice as large as the crystal's primitive cell. That folds the bands, so the next band can be the same one, brought from another wavevector.", "The remaining notes are on the crystal's structure and ground state.", "The ground state's band edges weren't searched for again with spin–orbit coupling, so its gap with that may be too wide.", "Without a U, the gap in r²SCAN of a compound with moments on an open d shell can be several times too narrow."]}, "run_times": {"this_property": ["r²SCAN single point with band energies, 6 runs (32 atoms, 96 k-points, spin-polarised): from 26 s (bands at 1 k-point) to 1.9 min (bands at 320 k-points) on 16 vCPUs (AMD EPYC), summing to 7.9 min.", "BoltzTraP2, band interpolation and Boltzmann transport (32 atoms, 20 bands, 561 irreducible k-points): 11 s on 4 vCPUs (AMD EPYC).", "Together these used 2.1 vCPU-hours."]}}